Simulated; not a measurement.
{"material": "amorphous SiO₂/largely crystalline HfO₂ with an oxide layer of 50% V and 50% Zr", "family": "dipole layers between amorphous silica and largely crystalline hafnia", "design": {"dopant": "V", "codopant": "Zr", "share": 50}, "added_cations_1e14_per_cm2": {"V": 3.63, "Zr": 3.63}, "method": "Learned potentials made this structure. NEP89 quenched the two films, and PET-MAD relaxed them, and then, with every mass set to 25 u, melted the middle of the stack at 5000 K, held it at 3200 K for 4.5 ps, cooled it to 1400 K in 9 ps and then to 100 K, and relaxed it. r²SCAN at 500 eV (PAW, Γ point, dipole correction) then relaxed it for up to 12 steps, towards 0.12 eV/Å. Atoms tagged 0 stayed where the potentials put them, and those tagged 2 moved as one body. The undoped stacks' and crystalline oxides' values were calculated beforehand in the DFT code, with the same PAW files. A threshold shift is the vacuum step of a blank, which is the same stack with a layer of HfO₂, less this stack's.", "check_against_measurements": "This method missed its check: for six elements, differences between mean shifts were 0.32 V off, where 0.25 was allowed and predicting no change gives 0.44. That supports a large change's direction, and not its size. The other quantities are unchecked. No measured shift was compared for V. No measured shift was compared for Zr.", "limits": "There is no silicon channel, gate metal or fixed charge, and the layer was put at the interface by hand. The potentials have no explicit long-range electrostatics. PET-MAD's energies favour large dipoles more than r²SCAN's do, so it probably exaggerates differences between layers. The slab's free faces can set its gap. The melt's height is fixed by an assumed volume for each oxide, which the added thickness mostly repeats.", "note": "This is one small glass. Its step scatters from glass to glass by 0.6 to 1.2 V, depending on the layer, so only the mean of many is a prediction. A state's shares are as the DFT code divides it among the atoms, and another division would give other shares.", "zero_of_the_shifts": "The blank only adds HfO₂ to HfO₂, which should shift nothing, yet its vacuum step lies 0.26 ± 0.05 V from that of the stack with no layer, for an unknown cause. So the zero of these shifts is unsure by about that much, and those from the blank were mostly more negative than the measured ones. This layer's mean shift is negative from the blank and positive from the stack with no layer, so the calculation doesn't show which way it moves a threshold.", "threshold_shift_of_all_cells_V": {"mean": -0.211, "standard_error": 0.069, "cells": 127, "mean_from_the_stack_with_no_layer": 0.052}, "r2SCAN": {"vacuum_step_hafnia_less_silica_eV": -1.617, "slab_gap_eV": 2.711, "highest_filled_state_shares": {"Si": 0.0, "O": 0.95, "Hf": 0.04, "Zr": 0.0, "V": 0.0}, "lowest_empty_state_shares": {"Si": 0.0, "O": 0.26, "Hf": 0.03, "Zr": 0.02, "V": 0.7}, "threshold_shift_V": -0.358, "largest_force_left_eV_per_angstrom": 0.096, "dopants": {"V": {"effective_coordination_number": 3.78, "oxygen_bond_angstrom": 1.711, "share_of_its_oxygens_on_Si": 0.25, "share_of_its_oxygens_on_Hf": 0.31}, "Zr": {"effective_coordination_number": 5.0, "oxygen_bond_angstrom": 2.055, "share_of_its_oxygens_on_Si": 0.21, "share_of_its_oxygens_on_Hf": 0.47}}, "Si_O_Si_bridges": 44, "oxygens_on_one_Si": 8, "O_O_bonds": 0}, "structure_from_the_learned_potentials": {"cell_angstrom": [10.5, 10.5, 30.0], "elements": "Si Si O O O Si O Si Si O O Si O O Si O O O O O O Si O O Si Si Si Si O O O Si O O O O Si O Si O O O O O Si O O O Si O O Si O Si O O Si O O O Si O Si O O O O O Si O Si O O O O Hf O Hf O Hf O O Hf O Hf Hf O O Hf O O O Hf O Hf O Hf O O O Hf O Hf O Hf Hf O Hf O O O O O O O O O O O O Hf O O O O Hf Hf O O Hf O O O Hf Hf Hf O Hf O O Hf O O O Zr Zr O O O O O O O V O Zr O O O V O O O O Zr O V O V O", "tags": "01101100010001111011011010111101100111011111110010010011101000001100010021211111222212222112121221111122111221211121212122121212122221222111221111111111111111111111111111", "positions_angstrom": [[5.265, 9.789, 6.434], [7.458, 5.854, 9.489], [2.068, 6.767, 13.07], [4.364, 3.748, 6.838], [8.66, 5.589, 10.568], [2.388, 5.705, 11.913], [2.082, 4.79, 7.489], [4.171, 7.804, 8.447], [0.012, 1.104, 7.16], [2.041, 9.38, 12.455], [4.382, 6.175, 8.166], [0.307, 8.926, 6.169], [2.952, 1.602, 7.643], [9.145, 1.559, 12.81], [9.527, 8.918, 11.408], [7.458, 3.38, 13.173], [5.459, 8.386, 12.155], [5.263, 8.869, 7.811], [9.752, 3.577, 11.501], [10.444, 10.235, 11.18], [6.665, 4.502, 8.959], [4.969, 7.358, 11.001], [1.825, 2.944, 9.358], [0.81, 10.486, 6.272], [0.015, 1.706, 13.69], [8.231, 9.89, 6.406], [1.251, 8.154, 13.207], [6.923, 8.382, 12.907], [5.308, 4.904, 13.378], [1.265, 1.414, 12.686], [0.596, 0.721, 8.658], [6.261, 5.97, 14.108], [7.161, 6.774, 13.033], [3.448, 6.298, 5.798], [4.139, 8.991, 5.507], [6.899, 8.918, 14.43], [1.452, 0.172, 11.646], [7.42, 2.543, 10.679], [2.056, 1.378, 8.976], [3.841, 6.222, 11.321], [9.354, 8.224, 9.97], [2.302, 9.002, 17.217], [6.296, 6.762, 10.223], [6.551, 0.928, 14.224], [10.111, 4.828, 10.532], [4.623, 2.501, 13.336], [1.498, 8.148, 5.378], [10.365, 4.466, 8.965], [8.411, 2.772, 11.995], [6.758, 9.815, 5.747], [2.825, 8.132, 7.588], [6.143, 3.246, 9.889], [8.307, 6.558, 8.258], [2.994, 7.885, 5.981], [4.106, 8.25, 9.962], [2.418, 0.595, 10.376], [4.426, 3.861, 12.484], [8.932, 0.849, 6.797], [10.323, 7.964, 12.444], [9.318, 9.075, 5.48], [3.603, 5.219, 7.058], [0.397, 2.699, 7.05], [4.455, 2.186, 7.445], [5.073, 0.924, 6.608], [5.072, 3.715, 11.007], [1.015, 5.537, 11.028], [5.297, 2.321, 8.844], [10.45, 8.149, 7.587], [1.056, 3.74, 8.159], [8.038, 9.145, 12.018], [9.045, 8.014, 8.417], [8.076, 9.159, 7.839], [2.113, 5.701, 24.562], [3.824, 10.014, 18.942], [9.108, 5.701, 24.559], [9.136, 8.321, 18.804], [0.116, 3.171, 14.471], [3.887, 5.975, 20.508], [2.118, 7.09, 20.849], [7.39, 0.619, 20.479], [9.102, 2.891, 24.618], [2.107, 0.45, 24.568], [0.36, 1.742, 24.196], [0.364, 0.489, 22.613], [9.042, 3.222, 19.245], [9.115, 9.58, 23.099], [9.113, 0.452, 24.57], [0.359, 3.215, 22.81], [3.861, 6.99, 24.195], [5.463, 8.531, 17.077], [7.254, 7.151, 18.768], [5.61, 8.14, 24.622], [7.403, 5.953, 20.512], [5.606, 0.45, 24.555], [2.149, 8.536, 19.413], [7.368, 0.483, 22.612], [2.111, 4.328, 23.091], [7.262, 2.064, 18.969], [2.189, 4.561, 20.888], [1.953, 1.859, 20.336], [5.602, 3.235, 19.354], [5.585, 9.847, 20.851], [9.106, 4.326, 23.093], [7.346, 5.737, 22.612], [0.434, 5.874, 20.468], [3.803, 0.83, 20.52], [2.851, 4.245, 12.448], [5.604, 4.33, 23.095], [2.113, 2.893, 24.619], [9.242, 6.821, 17.288], [2.111, 8.143, 24.621], [0.338, 9.639, 19.19], [2.181, 9.886, 20.978], [1.498, 3.648, 16.974], [7.365, 8.461, 22.81], [9.053, 9.87, 20.985], [5.606, 5.698, 24.573], [9.216, 7.063, 20.425], [3.848, 0.481, 22.607], [9.03, 4.581, 20.94], [5.611, 9.572, 23.092], [5.603, 2.891, 24.619], [5.692, 7.101, 20.758], [3.862, 8.457, 22.802], [9.198, 3.953, 17.006], [3.856, 1.741, 24.188], [2.232, 3.406, 19.014], [3.858, 3.205, 22.794], [5.655, 4.575, 20.923], [7.36, 6.99, 24.197], [0.364, 8.461, 22.8], [0.365, 5.738, 22.608], [7.353, 3.211, 22.8], [0.206, 0.654, 20.482], [0.363, 6.994, 24.19], [2.112, 9.579, 23.093], [3.865, 5.734, 22.611], [5.693, 8.495, 19.243], [6.093, 3.039, 15.739], [0.39, 5.644, 15.56], [7.356, 1.744, 24.191], [9.116, 8.141, 24.622], [3.884, 4.59, 19.008], [7.465, 9.657, 18.976], [0.839, 7.438, 16.506], [7.722, 5.609, 17.108], [5.559, 1.879, 20.828], [1.912, 1.067, 17.19], [4.437, 0.329, 16.198], [8.099, 0.444, 16.577], [0.005, 0.69, 14.936], [1.035, 8.356, 14.777], [5.519, 5.789, 17.199], [0.191, 4.052, 16.001], [10.012, 9.019, 16.966], [10.074, 0.465, 16.837], [3.892, 7.443, 19.037], [3.972, 2.116, 18.825], [7.354, 4.563, 18.92], [6.196, 2.564, 14.197], [9.077, 1.901, 20.8], [7.306, 5.479, 15.214], [2.932, 6.656, 16.515], [10.19, 1.658, 18.564], [6.46, 10.199, 15.834], [0.348, 4.309, 19.188], [3.17, 0.006, 17.274], [0.783, 7.145, 18.711], [4.59, 6.994, 16.515], [5.115, 6.916, 14.861]]}, "structure_after_r2SCAN": {"cell_angstrom": [10.5, 10.5, 30.0], "elements": "Si Si O O O Si O Si Si O O Si O O Si O O O O O O Si O O Si Si Si Si O O O Si O O O O Si O Si O O O O O Si O O O Si O O Si O Si O O Si O O O Si O Si O O O O O Si O Si O O O O Hf O Hf O Hf O O Hf O Hf Hf O O Hf O O O Hf O Hf O Hf O O O Hf O Hf O Hf Hf O Hf O O O O O O O O O O O O Hf O O O O Hf Hf O O Hf O O O Hf Hf Hf O Hf O O Hf O O O Zr Zr O O O O O O O V O Zr O O O V O O O O Zr O V O V O", "tags": "01101100010001111011011010111101100111011111110010010011101000001100010021211111222212222112121221111122111221211121212122121212122221222111221111111111111111111111111111", "positions_angstrom": [[5.265, 9.789, 6.434], [7.481, 5.841, 9.481], [2.149, 6.675, 13.033], [4.364, 3.748, 6.838], [8.674, 5.563, 10.567], [2.45, 5.614, 11.873], [2.082, 4.79, 7.489], [4.171, 7.804, 8.447], [0.012, 1.104, 7.16], [2.124, 9.28, 12.415], [4.382, 6.175, 8.166], [0.307, 8.926, 6.169], [2.952, 1.602, 7.643], [9.196, 1.436, 12.668], [9.589, 8.839, 11.4], [7.484, 3.207, 13.138], [5.505, 8.301, 12.158], [5.263, 8.869, 7.811], [9.767, 3.549, 11.499], [10.526, 10.134, 11.15], [6.665, 4.502, 8.959], [4.99, 7.312, 10.977], [1.819, 2.938, 9.365], [0.81, 10.486, 6.272], [0.046, 1.516, 13.584], [8.231, 9.89, 6.406], [1.33, 8.056, 13.172], [6.99, 8.252, 12.858], [5.364, 4.785, 13.368], [1.342, 1.313, 12.627], [0.596, 0.721, 8.658], [6.355, 5.84, 14.048], [7.216, 6.64, 12.939], [3.448, 6.298, 5.798], [4.139, 8.991, 5.507], [7.018, 8.721, 14.401], [1.536, 0.067, 11.596], [7.472, 2.502, 10.606], [2.056, 1.378, 8.976], [3.889, 6.145, 11.263], [9.385, 8.165, 9.964], [2.44, 8.68, 17.149], [6.326, 6.766, 10.193], [6.572, 0.74, 14.2], [10.127, 4.804, 10.535], [4.672, 2.384, 13.326], [1.498, 8.148, 5.378], [10.365, 4.466, 8.965], [8.451, 2.682, 11.929], [6.758, 9.815, 5.747], [2.825, 8.132, 7.588], [6.178, 3.222, 9.866], [8.307, 6.558, 8.258], [2.994, 7.885, 5.981], [4.112, 8.229, 9.972], [2.471, 0.542, 10.327], [4.479, 3.753, 12.485], [8.932, 0.849, 6.797], [10.389, 7.882, 12.429], [9.318, 9.075, 5.48], [3.603, 5.219, 7.058], [0.397, 2.699, 7.05], [4.455, 2.186, 7.445], [5.073, 0.924, 6.608], [5.134, 3.646, 11.017], [1.055, 5.47, 11.018], [5.297, 2.321, 8.844], [10.45, 8.149, 7.587], [1.056, 3.74, 8.159], [8.098, 9.059, 12.004], [9.045, 8.014, 8.417], [8.076, 9.159, 7.839], [2.223, 5.394, 24.476], [3.915, 9.724, 18.856], [9.218, 5.394, 24.472], [9.24, 8.027, 18.72], [0.138, 2.931, 14.433], [4.006, 5.662, 20.421], [2.23, 6.773, 20.765], [7.494, 0.316, 20.4], [9.212, 2.585, 24.532], [2.217, 0.144, 24.482], [0.47, 1.436, 24.11], [0.474, 0.182, 22.526], [9.144, 2.903, 19.164], [9.225, 9.273, 23.012], [9.223, 0.145, 24.484], [0.469, 2.908, 22.724], [3.971, 6.684, 24.108], [5.553, 8.294, 17.034], [7.357, 6.844, 18.69], [5.72, 7.834, 24.535], [7.514, 5.638, 20.424], [5.716, 0.144, 24.468], [2.265, 8.212, 19.341], [7.478, 0.177, 22.526], [2.221, 4.022, 23.005], [7.366, 1.755, 18.898], [2.305, 4.247, 20.797], [2.047, 1.546, 20.236], [5.705, 2.922, 19.266], [5.688, 9.541, 20.766], [9.216, 4.019, 23.006], [7.456, 5.43, 22.526], [0.547, 5.56, 20.371], [3.899, 0.525, 20.438], [2.912, 4.16, 12.425], [5.714, 4.024, 23.009], [2.223, 2.586, 24.533], [9.317, 6.579, 17.176], [2.221, 7.836, 24.534], [0.454, 9.25, 19.211], [2.324, 9.574, 20.902], [1.595, 3.335, 16.901], [7.475, 8.155, 22.723], [9.144, 9.567, 20.91], [5.716, 5.392, 24.487], [9.333, 6.742, 20.32], [3.958, 0.175, 22.521], [9.132, 4.268, 20.852], [5.721, 9.266, 23.005], [5.713, 2.584, 24.533], [5.806, 6.792, 20.685], [3.972, 8.151, 22.715], [9.32, 3.702, 16.924], [3.966, 1.435, 24.102], [2.344, 3.098, 18.929], [3.968, 2.898, 22.707], [5.768, 4.266, 20.832], [7.47, 6.684, 24.11], [0.474, 8.155, 22.713], [0.475, 5.432, 22.521], [7.463, 2.904, 22.714], [0.312, 0.334, 20.399], [0.473, 6.688, 24.104], [2.222, 9.272, 23.007], [3.975, 5.428, 22.524], [5.81, 8.187, 19.173], [6.222, 2.886, 15.72], [0.527, 5.397, 15.481], [7.466, 1.438, 24.104], [9.226, 7.834, 24.536], [3.996, 4.286, 18.919], [7.576, 9.359, 18.898], [0.947, 7.186, 16.416], [7.812, 5.338, 17.023], [5.653, 1.575, 20.739], [1.954, 0.71, 17.091], [4.48, 0.074, 16.083], [8.16, 0.209, 16.509], [-0.0, 0.417, 14.754], [1.137, 8.222, 14.75], [5.621, 5.541, 17.097], [0.302, 3.812, 15.939], [10.152, 8.792, 16.942], [10.137, 0.218, 16.678], [4.018, 7.126, 18.946], [4.07, 1.803, 18.725], [7.461, 4.255, 18.825], [6.253, 2.382, 14.178], [9.194, 1.595, 20.718], [7.428, 5.33, 15.116], [3.024, 6.36, 16.416], [10.265, 1.309, 18.468], [6.515, 9.964, 15.796], [0.454, 3.979, 19.119], [3.257, -0.293, 17.192], [0.912, 6.806, 18.6], [4.668, 6.754, 16.465], [5.222, 6.786, 14.821]]}, "run_times": ["melt and quench of 2 cells with the learned potential PET-MAD, 64 runs (170 atoms): 2,926 to 6,431 s each on 4 vCPUs (AMD EPYC, Intel Xeon).", "r²SCAN relaxation, 128 runs (170 atoms): 110 to 1,240 s each on 16 vCPUs (AMD EPYC, Intel Xeon).", "HSE06 single point, 3 runs (170 atoms): 637 to 2,384 s each on 16 vCPUs (AMD EPYC, Intel Xeon)."]}